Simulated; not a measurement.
{"formula": "MoMn2PtN", "space_group": "P4/mmm", "property": "electric field gradients and quadrupole couplings", "method": {"name": "r²SCAN", "program": "dft", "known_error": "In our tests on 74 crystals, none a known magnet or with a U, 83 quadrupole couplings lay typically 10% from the measured ones, but small ones can be far off, and in four salts with nearly degenerate d orbitals Fe's Mössbauer splittings were mostly 1.6 to 3 times too large."}, "notes": ["The gradients are for atoms at rest. Vzz is the tensor's principal value of largest size. A coupling is the size of eQVzz/h, for the isotope's tabulated quadrupole moment Q (Stone, IAEA, INDC(NDS)-0833, 2021).", "Spin–orbit coupling is left out, which can move the gradients at and beside Pt. In our tests it moved some heavy elements' by next to nothing, and Bi's in Bi₂Se₃ by over half.", "The gradients are those of the magnetic state, whose order, uneven filling of the orbitals or slight distortion can give a site a gradient or an asymmetry that the structure's symmetry forbids. Where it makes a site's atoms differ, the largest is given. An NQR line leaves out the hyperfine field of that order, which would split it.", "The remaining notes are on the crystal's structure and ground state.", "r²SCAN can give a metal moments that are too large, or that the real one lacks, and can choose the wrong order.", "r²SCAN's large moments on Mn made several metals' volumes over 5% too large in our tests."], "caution": "Some of these results are doubtful; see the notes after them.", "values": {"sites": {"Mo": {"Vzz_1e21_V_per_m2": -13.8, "asymmetry": 0.0, "isotope": "95Mo", "quadrupole_coupling_size_MHz": 7.36, "highest_NQR_line_MHz": 2.21}, "Mn": {"Vzz_1e21_V_per_m2": -5.21, "asymmetry": 0.9, "Vzz_axis": "at right angles to c (towards a neighbouring N)", "isotope": "55Mn", "quadrupole_coupling_size_MHz": 41.6, "highest_NQR_line_MHz": 11.2}, "Pt": {"Vzz_1e21_V_per_m2": null}, "N": {"Vzz_1e21_V_per_m2": -2.37, "asymmetry": 0.0, "isotope": "14N", "quadrupole_coupling_size_MHz": 1.17, "highest_NQR_line_MHz": 0.88}}}, "structure": {"cell": {"a": 3.976, "c": 4.085}, "sites": [["Mo", "1a", 0, 0, 0], ["Mn", "2e", 0, 0.5, 0.5], ["Pt", "1c", 0.5, 0.5, 0], ["N", "1b", 0, 0, 0.5]], "relaxed_in": "r²SCAN", "starting_structure": "a calculated one from the Alexandria database"}, "ground_state": {"method": "r²SCAN", "program": "dft", "energy_above_hull_meV_per_atom": 139, "magnetic_order": "antiferromagnetic", "kind_of_order_is_decided_in_this_method": false}, "notes_on_the_results": {"notes": ["In 10²¹ V/m², Vzz comes out as +6.0 (asymmetry 0.00) at Pt. That isn't given as a value, since it's what is left of large parts that cancel, on which our codes have disagreed.", "By Löwdin's projections, Mn's d orbitals hold 5.53 electrons, and dxy + dx²−y² − (dxz + dyz)/2 − dz² is +0.01, with z along the axis of Vzz. These counts move charge from anions to cations, so they compare only between sites with like neighbours, and to about 0.03 electron. A positive imbalance makes Vzz more positive, but uneven p orbitals, which aren't counted, often outweigh it.", "At Mo and N, a coarser mesh of k-points may change the gradient by up to a quarter, or by 0.04 × 10²¹ V/m² where it is small.", "Where the asymmetry is near 1, Vzz's sign and axis say little.", "The remaining notes are on the crystal's structure and ground state.", "The magnetic order is undecided, since the lowest states are too close to rank with confidence.", "Against the structure on which the magnetic orders were first compared, the lowest one's relaxation strains the crystal by up to 2.0%."]}, "run_times": {"this_property": ["r²SCAN single point with electric field gradients, 2 runs (5 atoms, spin-polarised): 31 s (2,816 k-points) and 1.7 min (6,144 k-points) on 16 vCPUs (Intel Xeon).", "r²SCAN single point (5 atoms, 1,296 k-points, spin-polarised): 66 s on 4 vCPUs (Intel Xeon).", "Together these used 40 vCPU-minutes."]}}